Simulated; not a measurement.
{"formula": "TiRh3Ge2", "space_group": "P6_3/mmc", "property": "orbital make-up of the electronic states", "method": {"name": "r²SCAN, with Löwdin's projections of the states", "program": "our DFT code", "known_error": "In our tests on 61 crystals, our DFT code and VASP agreed within 0.05 eV on a centre and 1 point on a share nine times in ten, but another choice of orbitals often changes a share by 10 to 60% of itself, and typically moves a centre by 0.1 eV, or by 0.3 for an early metal's d and 0.7 for a metal's p."}, "notes": ["Our DFT code projects the states on free atoms' orbitals, made orthogonal by Löwdin's method, and our own script averages over energy, so counts and shares are approximate.", "A shell's centre is the mean energy of the middle 80% of its filled states, over all its element's atoms, and its marks are the means around their 10% and 90% points. Its count includes its share of the bonds, so a formally empty shell has one too.", "Energies are from the Fermi level, and states are counted down to −12 eV, or −17 for Ti 3d, Ge 4s and Ge 4p. A shell may have gaps between its marks, so its centre is a mean and needn't be a level. Weight in a distant band can pull a mark far out, and the centre too.", "Densities of states are of both spins, and are converged to about 5%, except beside narrow peaks and in dips. Those at the Fermi level are averaged over about 0.1 eV, so beside a steep edge they take in its tail.", "The rest of the states lies in shells that aren't named, such as most elements' outer s, or in no orbital, as between the atoms. Most metals' empty p shells aren't projected on, so their neighbours' counts and shares take in part of that weight."], "structure": {"cell": {"a": 4.192, "c": 11.406}, "sites": [["Ti", "2b", 0, 0, 0.25], ["Rh", "2a", 0, 0, 0], ["Rh", "4f", "1/3", "2/3", 0.1295], ["Ge", "4f", "1/3", "2/3", 0.5979]], "relaxed_in": "r²SCAN", "starting_structure": "a calculated one from the Alexandria database"}, "values": {"filled_shells": {"Ti 3d": {"electrons_per_atom": 2.7, "centre_eV": -2.28, "lower_mark_eV": -5.3, "upper_mark_eV": -0.3}, "Rh 4d": {"electrons_per_atom": 8.3, "centre_eV": -3.21, "lower_mark_eV": -5.5, "upper_mark_eV": -1.3}, "Ge 4s": {"electrons_per_atom": 1.4, "centre_eV": -9.81, "lower_mark_eV": -11.3, "upper_mark_eV": -4.5}, "Ge 4p": {"electrons_per_atom": 2.8, "centre_eV": -4.39, "lower_mark_eV": -6.7, "upper_mark_eV": -1.2}}, "states_at_the_fermi_level_per_eV_per_atom": 0.38, "mean_states_per_eV_per_atom_in_ranges_from_the_fermi_level": {"−1.5 to 0 eV": 0.6, "−0.3 to 0 eV": 0.37, "0 to 0.3 eV": 0.28, "0 to 1.5 eV": 0.84}, "shares_at_the_fermi_level_percent": {"Ti 3d": 45, "Rh 4d": 31, "Ge 4p": 13, "Ge 4s": 2, "the rest": 9}, "states_at_the_fermi_level_per_eV_per_atom_of_its_element": {"Ti 3d": 1.04, "Rh 4d": 0.24, "Ge 4s": 0.021, "Ge 4p": 0.15}}, "ground_state": {"method": "r²SCAN", "program": "our DFT code", "energy_above_hull_meV_per_atom": 52, "magnetic_order": "none"}, "notes_on_the_results": {"notes": ["Within 1.5 eV of the Fermi level the density of states, per eV and atom and averaged over about 0.1 eV, is highest (1.61) at +1.00 eV. Within 1.5 eV of the Fermi level it is lowest (0.24) at +0.20 eV."]}, "run_times": {"this_property": ["Our DFT code, r²SCAN single point with density of states (12 atoms, 300 k-points, 1,944-point k-mesh for the density of states): 13 s on 16 vCPUs (AMD EPYC)."]}}